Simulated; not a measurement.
{"formula": "Ba4SrIn5Sn", "space_group": "P-6m2", "property": "Bader charges", "method": {"name": "r²SCAN, with Bader's analysis of the density", "program": "our DFT code", "known_error": "In our tests on over 100 crystals, our DFT code's and VASP's mean charges of an element differed by 0.01 e in the median, and by about 0.3 e at most, in perchlorates, where our DFT code's match a calculation with all the electrons."}, "notes": ["Sites are numbered by element in the order of the structure's list, and are given only where an element's atoms differ by 0.05 e or more.", "A Bader charge is not an oxidation state: in a salt it's usually smaller, and in an alloy it also counts how the atoms share the space.", "Our own script averages the atoms' charges, and gives any maximum of the density on a bond between two like atoms of a non-metal or metalloid to those atoms.", "Electrons between the atoms, as in an electride, count as an atom's unless the density has a maximum there.", "The values leave out spin–orbit coupling."], "values": {"mean_charges_e": {"Ba": 1.12, "Sr": 1.31, "In": -0.71, "Sn": -2.22}, "charges_of_unlike_sites_e": {"Ba1": 1.09, "Ba2": 1.14, "In1": -0.98, "In2": -0.53}, "mean_basin_volumes_Å3": {"Ba": 32.0, "Sr": 24.6, "In": 33.8, "Sn": 69.0}}, "structure": {"cell": {"a": 6.294, "c": 11.375}, "sites": [["Ba", "2g", 0, 0, 0.3225], ["Ba", "2h", "1/3", "2/3", 0.1959], ["Sr", "1e", "2/3", "1/3", 0], ["In", "2i", "2/3", "1/3", 0.2982], ["In", "3k", 0.4917, 0.5083, 0.5], ["Sn", "1a", 0, 0, 0]], "relaxed_in": "r²SCAN", "starting_structure": "a calculated one from the Open Quantum Materials Database"}, "ground_state": {"method": "r²SCAN", "program": "our DFT code", "energy_above_hull_meV_per_atom": 50, "magnetic_order": "none"}, "run_times": {"this_property": ["Our DFT code, r²SCAN single point with Bader charges (11 atoms, 320 k-points): 36 s on 4 vCPUs (AMD EPYC)."]}}